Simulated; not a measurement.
{"formula": "CuZnI3", "space_group": "P-1", "property": "electric field gradients and quadrupole couplings", "method": {"name": "r²SCAN+rVV10", "program": "dft", "known_error": "In our tests on 74 crystals, 83 quadrupole couplings of various elements lay typically 10% from the measured ones, and within 25% four times in five, though small ones can be far off."}, "notes": ["The gradients are for atoms at rest. Vzz is the tensor's principal value of largest size. A coupling is the size of eQVzz/h, for the isotope's tabulated quadrupole moment Q (Stone, IAEA, INDC(NDS)-0833, 2021). A site's number counts its element's sites in the structure's order.", "Spin–orbit coupling is left out, which can move the gradients at and beside I. In our tests it moved some heavy elements' by next to nothing, and Bi's in Bi₂Se₃ by over half.", "The remaining notes are on the crystal's structure and ground state.", "r²SCAN binds monovalent Cu in halides too weakly against divalent Cu and the metal, by 0.3 to 0.5 eV for each Cu atom in our tests against measurement. So it makes the real CuCl, CuBr and CuI unstable, and halides with less Cu too stable.", "r²SCAN+rVV10 puts Cu's and Ag's filled d levels too high, so such a compound's gap is typically 1 to 2 eV too narrow, and can close.", "With spin–orbit coupling a gap in r²SCAN+rVV10 is usually too narrow, so it needn't be nearer the real one than the gap without."], "caution": "The crystal's structure or ground state is in some doubt; see the notes after the results.", "structure": {"cell": {"a": 4.075, "b": 8.609, "c": 11.137, "alpha": 61.56, "beta": 84.16, "gamma": 73.43}, "sites": [["Cu", "2i", 0.0952, 0.4308, 0.1237], ["Zn", "2i", 0.4192, 0.3481, 0.7545], ["I", "2i", -0.0103, 0.7624, 0.3396], ["I", "2i", 0.2225, 0.217, 1.011], ["I", "2i", 0.3991, 0.6839, 0.7008]], "relaxed_in": "r²SCAN+rVV10", "starting_structure": "a calculated one from the Alexandria database"}, "values": {"sites": {"Cu": {"Vzz_1e21_V_per_m2": -1.97, "asymmetry": 0.45, "Vzz_axis": "towards a neighbouring I", "isotope": "63Cu", "quadrupole_coupling_size_MHz": 10.5, "highest_NQR_line_MHz": 5.43}, "Zn": {"Vzz_1e21_V_per_m2": 3.79, "asymmetry": 0.11, "isotope": "67Zn", "quadrupole_coupling_size_MHz": 11.2, "highest_NQR_line_MHz": 3.35}, "I1": {"Vzz_1e21_V_per_m2": -39.5, "asymmetry": 0.57, "isotope": "127I", "quadrupole_coupling_size_MHz": 658, "highest_NQR_line_MHz": 187}, "I2": {"Vzz_1e21_V_per_m2": -40.2, "asymmetry": 0.24, "isotope": "127I", "quadrupole_coupling_size_MHz": 669, "highest_NQR_line_MHz": 198}, "I3": {"Vzz_1e21_V_per_m2": 20.8, "asymmetry": 0.7, "isotope": "127I", "quadrupole_coupling_size_MHz": 346, "highest_NQR_line_MHz": 96.2}}}, "ground_state": {"method": "r²SCAN+rVV10", "program": "dft", "energy_above_hull_meV_per_atom": 57, "magnetic_order": "none"}, "notes_on_the_results": {"notes": ["By Löwdin's projections, Cu's d orbitals hold 9.90 electrons, and dxy + dx²−y² − (dxz + dyz)/2 − dz² is −0.01, with z along the axis of Vzz. These counts move charge from anions to cations, so they compare only between sites with like neighbours, and to about 0.03 electron. A positive imbalance makes Vzz more positive, but uneven p orbitals, which aren't counted, often outweigh it.", "The remaining notes are on the crystal's structure and ground state.", "The crystal's relaxation moved far from the starting structure."]}, "run_times": {"this_property": ["r²SCAN+rVV10 single point with electric field gradients (10 atoms, 144 k-points): 32 s on 16 vCPUs (Intel Xeon).", "r²SCAN+rVV10 single point (10 atoms, 144 k-points): 23 s on 16 vCPUs (Intel Xeon).", "Together these used 15 vCPU-minutes."]}}